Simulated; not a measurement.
{"formula": "Cs8Au3Cl4", "space_group": "C2/m", "property": "orbital make-up of the electronic states", "method": {"name": "r²SCAN+rVV10, with Löwdin's projections of the states", "program": "our DFT code", "known_error": "In our tests on 61 crystals, our DFT code and VASP agreed within 0.05 eV on a centre and 1 point on a share nine times in ten, but another choice of orbitals often changes a share by 10 to 60% of itself, and typically moves a centre by 0.1 eV, or by 0.3 for an early metal's d and 0.7 for a metal's p."}, "notes": ["Our DFT code projects the states on free atoms' orbitals, made orthogonal by Löwdin's method, and our own script averages over energy, so counts and shares are approximate.", "A shell's centre is the mean energy of the middle 80% of its filled states, over all its element's atoms, and its marks are the means around their 10% and 90% points. Its count includes its share of the bonds, so a formally empty shell has one too.", "Energies are from the valence-band top, and states are counted down to −12 eV, or −17 for Cs 5p and Cl 3p. A shell may have gaps between its marks, so its centre is a mean and needn't be a level. Weight in a distant band can pull a mark far out, and the centre too.", "The shares of the highest filled and the lowest empty state are means over any states that are degenerate with them. Those within 0.3 eV can differ, since a flatter band nearby can outweigh that state.", "The empty d shell of Cs isn't projected on, so the other atoms' shares take in part of that weight.", "These states are calculated without spin–orbit coupling, which would split Au 5d and Cs 5p.", "The remaining notes are on the crystal's structure and ground state.", "With spin–orbit coupling a gap in r²SCAN+rVV10 is usually too narrow, so it needn't be nearer the real one than the gap without.", "r²SCAN+rVV10 can choose the wrong magnetic order, or give one to a crystal that really has none."], "caution": "Some of these results are doubtful; see the notes after them.", "values": {"filled_shells": {"Cs 5p": {"electrons_per_atom": 6.0, "centre_eV": -10.48, "lower_mark_eV": -10.7, "upper_mark_eV": -10.3}, "Au 5d": {"electrons_per_atom": 10.0, "centre_eV": -4.28, "lower_mark_eV": -4.4, "upper_mark_eV": -4.1}, "Cl 3p": {"electrons_per_atom": 5.8, "centre_eV": -4.84, "lower_mark_eV": -5.0, "upper_mark_eV": -4.6}}, "shares_within_0.3_eV_of_the_valence_band_top_percent": {"Cl 3p": 2, "the rest": 98}, "shares_within_0.3_eV_of_the_conduction_band_bottom_percent": {"Cl 3p": 2, "the rest": 97}, "shares_of_the_highest_filled_state_percent": {"Cl 3p": 2, "the rest": 97}, "shares_of_the_lowest_empty_state_percent": {"Cl 3p": 4, "the rest": 96}}, "structure": {"cell": {"a": 14.052, "b": 14.082, "c": 9.892, "beta": 134.5}, "sites": [["Cs", "4g", 0, 0.2527, 0], ["Cs", "4h", 0, 0.2547, 0.5], ["Cs", "4i", 0.2566, 0, 0.5074], ["Cs", "4i", 0.2616, 0, 0.0136], ["Au", "2a", 0, 0, 0], ["Au", "4e", 0.25, 0.25, 0], ["Cl", "2b", 0, 0.5, 0], ["Cl", "2d", 0, 0.5, 0.5], ["Cl", "4f", 0.25, 0.25, 0.5]], "relaxed_in": "r²SCAN+rVV10", "starting_structure": "a calculated one from the Alexandria database"}, "ground_state": {"method": "r²SCAN+rVV10", "program": "our DFT code", "energy_above_hull_meV_per_atom": 81, "magnetic_order": "antiferromagnetic"}, "notes_on_the_results": {"notes": ["The highest energy at which Cs 5p holds most of the states is −10.24 eV, and the next band begins 5.15 eV above that.", "The rest of the states lies in shells that aren't named, such as most elements' outer s, or in no orbital, as between the atoms. At the valence-band top and conduction-band bottom it is so large that the named shells are a poor description. Most metals' empty p shells aren't projected on, so their neighbours' counts and shares take in part of that weight.", "The remaining notes are on the crystal's structure and ground state.", "Each spin is spread over several atoms or lies between them. The spin density's absolute value adds up to 0.91 μB per formula unit, and the moments within atomic spheres, without their signs, to 0.09. The state that counts as parallel spins has a net moment of 1.00 μB per formula unit.", "Another opposed order of its spins, which wasn't relaxed, may lie as low, and would have somewhat different moments and bands."]}, "run_times": {"this_property": ["Our DFT code, r²SCAN+rVV10 single point with density of states (30 atoms, 3×3×3 k-mesh, 144-point k-mesh for the density of states, spin-polarised): 6.5 min on 16 vCPUs (Intel Xeon)."]}}